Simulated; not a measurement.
{"formula": "TlYI4", "space_group": "C2/m", "property": "Bader charges", "method": {"name": "r²SCAN+rVV10, with Bader's analysis of the density", "program": "our DFT code", "known_error": "In our tests on over 100 crystals, our DFT code's and VASP's mean charges of an element differed by 0.01 e in the median, and by about 0.3 e at most, in perchlorates, where our DFT code's match a calculation with all the electrons."}, "notes": ["A Bader charge is not an oxidation state: in a salt it's usually smaller, and in an alloy it also counts how the atoms share the space.", "Our own script averages the atoms' charges, and gives any maximum of the density on a bond between two like atoms of a non-metal or metalloid to those atoms.", "The values leave out spin–orbit coupling.", "The remaining notes are on the crystal's structure and ground state.", "The gap of a halide in r²SCAN+rVV10 is typically 25 to 35% too narrow, by our tests.", "With spin–orbit coupling a gap in r²SCAN+rVV10 is usually too narrow, so it needn't be nearer the real one than the gap without."], "structure": {"cell": {"a": 13.949, "b": 4.427, "c": 8.564, "beta": 103.54}, "sites": [["Tl", "2a", 0, 0, 0], ["Y", "2d", 0, 0.5, 0.5], ["I", "4i", 0.1259, 0, 0.4002], ["I", "4i", 0.3652, 0, 0.1732]], "relaxed_in": "r²SCAN+rVV10", "starting_structure": "a calculated one from the Alexandria database"}, "values": {"mean_charges_e": {"Tl": 0.6, "Y": 1.97, "I": -0.64}, "mean_basin_volumes_Å3": {"Tl": 33.9, "Y": 16.0, "I": 50.2}}, "ground_state": {"method": "r²SCAN+rVV10", "program": "our DFT code", "energy_above_hull_meV_per_atom": 43, "magnetic_order": "none"}, "notes_on_the_results": {"notes": ["The basins leave out 2% of the cell, where the density is under 0.001 electrons per bohr³."]}, "run_times": {"this_property": ["Our DFT code, r²SCAN+rVV10 single point with Bader charges (6 atoms, 200 k-points): 31 s on 4 vCPUs (Intel Xeon)."]}}